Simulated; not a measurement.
{"formula": "Tm2CdS4", "space_group": "Fd-3m", "property": "the band gap in LAK, TASK, mTASK or HLE17, semilocal stand-ins for a hybrid", "method": {"name": "a meta-GGA made for gaps, starting from the crystal as relaxed in r²SCAN", "program": "VASP 6.6.1", "settings": {"functional": "TASK"}, "run_in": "TASK", "in_general": "Each meta-GGA is self-consistent on the ground state's structure and magnetic order, without spin–orbit coupling. Against measured gaps, our mean signed errors for s–p semiconductors and for insulators over 4.5 eV were: TASK +0.1 and −0.5 eV, mTASK +0.4 and +0.5, LAK −0.2 and −2.4, HLE17 −0.3 and −1.7, and r²SCAN −0.6 and −2.5. All were low for oxides with empty d shells, and TASK averaged −0.7 in oxides and fluorides. VASP gives the levels, and our own scripts find the band edges. Any check in GPAW calls Libxc through a wrapper of our own for LAK and HLE17, and makes some of its PAW files afresh.", "caveats": ["Our PAW files hold the 4f electrons of Tm in the core, as those of a trivalent ion, so its 4f moments and levels are left out unless a method treats that shell by name."]}, "values": {"band_gap_in_TASK_in_eV": 2.39, "excess_of_the_least_direct_gap_over_the_band_gap_in_TASK_in_eV": 0}, "structure": {"origin_choice": 2, "cell": {"a": 11.113}, "sites": [["Tm", "16c", 0, 0, 0], ["Cd", "8b", 0.375, 0.375, 0.375], ["S", "32e", 0.2422, 0.2422, 0.2422]], "relaxed_in": "r²SCAN", "starting_structure": "a calculated one from the Materials Project"}, "notes_on_the_results": {"notes": ["Band gap in TASK, by VASP, on the structure that r²SCAN gave: 2.39 eV, direct, at Γ.", "Band gap in r²SCAN itself, by our DFT code in the ground state: 1.61 eV, direct, at Γ."]}, "run_times": {"this_calculation": ["VASP, TASK ground state and band-edge search (14 atoms, 3×3×3 k-mesh): 2.0 min on 16 vCPUs (AMD EPYC)."]}}